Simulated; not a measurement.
{"material": "amorphous SiO₂/largely crystalline HfO₂ with an oxide layer of 75% Sc and 25% Al", "family": "dipole layers between amorphous silica and largely crystalline hafnia", "design": {"dopant": "Sc", "codopant": "Al", "share": 25}, "added_cations_1e14_per_cm2": {"Al": 1.81, "Sc": 5.44}, "method": "Learned potentials made this structure. NEP89 quenched the two films, and PET-MAD relaxed them, and then, with every mass set to 25 u, melted the middle of the stack at 5000 K, held it at 3200 K for 4.5 ps, cooled it to 1400 K in 9 ps and then to 100 K, and relaxed it. r²SCAN at 500 eV (PAW, Γ point, dipole correction) then relaxed it for up to 12 steps, towards 0.12 eV/Å. Atoms tagged 0 stayed where the potentials put them, and those tagged 2 moved as one body. The undoped stacks' and crystalline oxides' values were calculated beforehand in the DFT code, with the same PAW files. A threshold shift is the vacuum step of a blank, which is the same stack with a layer of HfO₂, less this stack's.", "check_against_measurements": "This method missed its check: for six elements, differences between mean shifts were 0.32 V off, where 0.25 was allowed and predicting no change gives 0.44. That supports a large change's direction, and not its size. The other quantities are unchecked. Measured with Al alone, in other stacks: +40 mV for each 10¹⁴/cm² (Suarez-Segovia et al., IEEE Electron Device Letters), and +0.12 V for 0.56 nm of its oxide (Zheng et al., IEEE Transactions on Electron Devices, 2022). Measured with Sc alone, in other stacks: −0.05 V for a whole film of its oxide, with fixed charge taken out (Adachi et al., ECS Transactions 11(4), 157, 2007).", "limits": "There is no silicon channel, gate metal or fixed charge, and the layer was put at the interface by hand. The potentials have no explicit long-range electrostatics. PET-MAD's energies favour large dipoles more than r²SCAN's do, so it probably exaggerates differences between layers. The slab's free faces can set its gap. The melt's height is fixed by an assumed volume for each oxide, which the added thickness mostly repeats.", "note": "This is one small glass. Its step scatters from glass to glass by 0.6 to 1.2 V, depending on the layer, so only the mean of many is a prediction. A state's shares are as the DFT code divides it among the atoms, and another division would give other shares.", "zero_of_the_shifts": "The blank only adds HfO₂ to HfO₂, which should shift nothing, yet its vacuum step lies 0.26 ± 0.05 V from that of the stack with no layer, for an unknown cause. So the zero of these shifts is unsure by about that much, and those from the blank were mostly more negative than the measured ones. This layer's mean shift is negative from the blank and positive from the stack with no layer, so the calculation doesn't show which way it moves a threshold.", "threshold_shift_of_all_cells_V": {"mean": -0.063, "standard_error": 0.067, "cells": 127, "mean_from_the_stack_with_no_layer": 0.198}, "r2SCAN": {"vacuum_step_hafnia_less_silica_eV": -1.53, "slab_gap_eV": 4.254, "highest_filled_state_shares": {"O": 0.94, "Si": 0.02, "Hf": 0.0, "Sc": 0.04, "Al": 0.0}, "lowest_empty_state_shares": {"O": 0.39, "Si": 0.0, "Hf": 0.59, "Sc": 0.02, "Al": 0.0}, "threshold_shift_V": -0.3, "largest_force_left_eV_per_angstrom": 0.05, "dopants": {"Al": {"effective_coordination_number": 3.92, "oxygen_bond_angstrom": 1.758, "share_of_its_oxygens_on_Si": 0.5, "share_of_its_oxygens_on_Hf": 0.5}, "Sc": {"effective_coordination_number": 4.68, "oxygen_bond_angstrom": 2.067, "share_of_its_oxygens_on_Si": 0.52, "share_of_its_oxygens_on_Hf": 0.52}}, "Si_O_Si_bridges": 40, "oxygens_on_one_Si": 16, "O_O_bonds": 0}, "structure_from_the_learned_potentials": {"cell_angstrom": [10.5, 10.5, 29.0], "elements": "O O Si O O Si O O O O Si Si O Si O O Si Si Si O Si O O O Si Si O O O O Si Si O O O O Si O O O O O Si O Si Si O Si O O O O Si O O O O O O O O Si O Si Si Si O O Si O O O O O Hf O O O O O O Hf Hf Hf Hf O Hf Hf O O O O O O O Hf O Hf O O O O O O Hf O Hf Hf O O Hf O Hf O O O O O Hf Hf Hf O O Hf O O O Hf O O O Hf Hf O O Hf O O O O Hf Hf O O Sc O O O Al Sc Al O Sc O Sc O O O O Sc O O Sc O", "tags": "10011100110111100111001010010100011010000001010000110001011001111111010121122121211112211111222221211221122211222122111111112222111221221211222211111111111111111111", "positions_angstrom": [[10.494, 5.722, 10.886], [4.109, 6.675, 7.54], [1.584, 4.051, 8.064], [7.228, 1.594, 10.417], [7.813, 6.288, 10.544], [1.264, 4.676, 11.091], [2.352, 7.379, 5.787], [8.678, 5.124, 7.681], [3.671, 1.601, 10.802], [8.878, 3.493, 9.772], [1.629, 8.667, 6.508], [9.148, 6.361, 11.461], [9.518, 0.579, 13.864], [2.139, 8.505, 9.67], [7.166, 10.495, 12.486], [1.655, 8.47, 8.134], [7.398, 9.168, 8.596], [3.682, 6.522, 11.637], [6.85, 0.111, 10.899], [0.704, 5.474, 15.949], [3.836, 0.393, 6.365], [2.869, 3.189, 7.596], [3.92, 7.154, 13.168], [0.127, 3.354, 7.899], [9.854, 4.645, 16.159], [7.943, 5.652, 6.316], [7.91, 9.407, 5.496], [0.75, 8.3, 10.426], [6.96, 10.434, 7.676], [3.219, 7.499, 10.41], [5.672, 6.67, 7.96], [6.789, 10.482, 6.056], [5.194, 10.15, 5.815], [2.771, 9.95, 9.901], [7.193, 2.022, 14.2], [5.534, 3.272, 6.722], [10.489, 9.042, 11.626], [0.074, 8.82, 6.02], [6.182, 8.06, 8.656], [6.534, 6.389, 6.629], [7.602, 4.289, 5.444], [2.514, 9.981, 6.113], [3.943, 3.288, 6.366], [7.538, 10.145, 15.132], [9.007, 8.393, 6.222], [7.872, 0.548, 13.867], [3.984, 0.674, 7.971], [2.973, 6.073, 6.534], [8.116, 2.613, 7.347], [3.692, 1.853, 5.611], [0.834, 3.394, 11.888], [1.822, 4.35, 9.618], [9.042, 3.619, 8.195], [3.614, 4.779, 5.712], [7.008, 1.477, 5.411], [5.201, 6.035, 11.358], [8.846, 6.849, 5.67], [2.519, 5.433, 11.837], [8.799, 5.592, 12.878], [8.65, 8.45, 7.821], [5.913, 5.393, 8.928], [3.991, 0.47, 9.65], [5.401, 10.335, 10.196], [7.906, 2.937, 10.923], [3.541, 1.242, 12.456], [6.414, 5.447, 10.475], [10.142, 0.049, 11.273], [6.71, 4.007, 11.133], [7.038, 2.917, 6.181], [7.79, 9.552, 10.096], [1.665, 5.462, 7.285], [4.406, 2.327, 13.273], [0.362, 6.033, 23.582], [6.265, 6.539, 16.449], [5.061, 6.21, 18.054], [8.002, 7.774, 21.574], [5.282, 0.778, 21.769], [1.944, 5.865, 18.552], [8.047, 2.522, 23.528], [3.739, 9.472, 19.908], [0.357, 2.533, 23.588], [4.836, 9.547, 18.068], [2.346, 7.785, 19.459], [5.329, 6.16, 14.675], [2.023, 6.818, 16.538], [0.355, 9.535, 23.589], [6.754, 4.273, 23.155], [7.843, 7.564, 19.453], [8.884, 9.51, 19.882], [2.004, 1.107, 12.988], [6.002, 8.053, 18.884], [6.921, 2.846, 18.945], [8.002, 4.271, 21.57], [8.046, 9.519, 23.534], [5.281, 4.278, 21.765], [1.504, 7.784, 23.16], [0.032, 0.781, 21.772], [2.472, 0.866, 19.467], [2.752, 7.79, 21.573], [3.851, 2.436, 19.909], [6.889, 5.706, 18.975], [8.002, 0.77, 21.576], [5.281, 7.782, 21.767], [9.216, 2.551, 20.013], [5.122, 2.335, 18.077], [0.03, 7.783, 21.773], [4.166, 2.529, 22.055], [6.753, 7.774, 23.158], [3.685, 0.739, 17.876], [9.861, 3.176, 15.395], [1.502, 0.783, 23.163], [8.051, 6.018, 23.529], [9.418, 2.528, 22.057], [1.36, 2.242, 18.545], [5.605, 2.527, 23.582], [2.798, 9.535, 23.533], [5.413, 9.1, 16.265], [5.259, 2.428, 16.181], [8.342, 4.31, 19.361], [7.245, 8.426, 15.987], [10.188, 9.497, 18.143], [0.443, 0.05, 16.536], [6.186, 0.448, 18.639], [7.903, 1.035, 19.491], [2.753, 4.281, 21.569], [2.803, 6.033, 23.524], [2.8, 2.536, 23.531], [9.42, 6.027, 22.056], [6.127, 4.401, 14.27], [3.57, 7.817, 17.863], [3.961, 6.166, 19.965], [9.416, 9.53, 22.06], [6.751, 0.773, 23.16], [9.105, 0.842, 17.961], [5.609, 6.027, 23.579], [4.17, 6.03, 22.051], [9.233, 6.093, 19.946], [0.032, 4.278, 21.771], [9.516, 4.163, 17.686], [1.196, 9.735, 19.517], [1.507, 4.281, 23.158], [4.165, 9.531, 22.058], [5.604, 9.526, 23.586], [2.752, 0.787, 21.576], [2.927, 8.934, 13.531], [9.342, 8.074, 15.052], [0.883, 7.931, 17.86], [4.108, 10.236, 12.779], [8.629, 6.757, 14.184], [0.195, 1.606, 12.385], [5.533, 2.689, 14.501], [1.984, 8.41, 15.273], [8.27, 3.761, 13.969], [0.974, 8.978, 12.948], [10.484, 1.984, 17.12], [8.64, 5.387, 15.369], [3.821, 5.995, 16.005], [6.948, 7.347, 14.196], [9.313, 7.908, 11.996], [2.884, 4.385, 19.444], [8.509, 8.286, 17.659], [8.761, 2.776, 12.275], [0.167, 9.492, 14.809], [4.448, 4.281, 18.152]]}, "structure_after_r2SCAN": {"cell_angstrom": [10.5, 10.5, 29.0], "elements": "O O Si O O Si O O O O Si Si O Si O O Si Si Si O Si O O O Si Si O O O O Si Si O O O O Si O O O O O Si O Si Si O Si O O O O Si O O O O O O O O Si O Si Si Si O O Si O O O O O Hf O O O O O O Hf Hf Hf Hf O Hf Hf O O O O O O O Hf O Hf O O O O O O Hf O Hf Hf O O Hf O Hf O O O O O Hf Hf Hf O O Hf O O O Hf O O O Hf Hf O O Hf O O O O Hf Hf O O Sc O O O Al Sc Al O Sc O Sc O O O O Sc O O Sc O", "tags": "10011100110111100111001010010100011010000001010000110001011001111111010121122121211112211111222221211221122211222122111111112222111221221211222211111111111111111111", "positions_angstrom": [[10.366, 5.803, 10.96], [4.109, 6.675, 7.54], [1.584, 4.051, 8.064], [7.091, 1.708, 10.368], [7.69, 6.365, 10.513], [1.157, 4.761, 11.096], [2.352, 7.379, 5.787], [8.678, 5.124, 7.681], [3.568, 1.685, 10.748], [8.802, 3.545, 9.769], [1.629, 8.667, 6.508], [9.006, 6.5, 11.447], [9.212, 0.837, 13.844], [2.027, 8.607, 9.672], [6.991, 10.648, 12.439], [1.655, 8.47, 8.134], [7.398, 9.168, 8.596], [3.521, 6.666, 11.626], [6.743, 0.209, 10.843], [0.079, 5.817, 15.846], [3.836, 0.393, 6.365], [2.869, 3.189, 7.596], [3.62, 7.412, 13.106], [0.127, 3.354, 7.899], [9.248, 4.977, 16.115], [7.943, 5.652, 6.316], [7.91, 9.407, 5.496], [0.625, 8.481, 10.413], [6.96, 10.434, 7.676], [3.075, 7.572, 10.363], [5.672, 6.67, 7.96], [6.789, 10.482, 6.056], [5.194, 10.15, 5.815], [2.66, 10.048, 9.904], [6.806, 2.277, 14.069], [5.534, 3.272, 6.722], [10.26, 9.22, 11.546], [0.074, 8.82, 6.02], [6.182, 8.06, 8.656], [6.534, 6.389, 6.629], [7.602, 4.289, 5.444], [2.514, 9.981, 6.113], [3.943, 3.288, 6.366], [7.169, 10.469, 15.101], [9.007, 8.393, 6.222], [7.565, 0.818, 13.815], [3.984, 0.674, 7.971], [2.973, 6.073, 6.534], [8.116, 2.613, 7.347], [3.692, 1.853, 5.611], [0.761, 3.465, 11.9], [1.726, 4.414, 9.626], [9.042, 3.619, 8.195], [3.614, 4.779, 5.712], [7.008, 1.477, 5.411], [5.05, 6.164, 11.344], [8.846, 6.849, 5.67], [2.402, 5.53, 11.84], [8.544, 5.842, 12.886], [8.65, 8.45, 7.821], [5.913, 5.393, 8.928], [3.91, 0.523, 9.633], [5.299, 10.378, 10.185], [7.786, 3.035, 10.903], [3.37, 1.345, 12.388], [6.287, 5.541, 10.501], [9.93, 0.238, 11.196], [6.604, 4.117, 11.205], [7.038, 2.917, 6.181], [7.714, 9.644, 10.086], [1.665, 5.462, 7.285], [4.024, 2.545, 13.217], [-0.473, 6.461, 23.488], [5.655, 6.91, 16.405], [4.369, 6.589, 17.964], [7.167, 8.202, 21.479], [4.447, 1.206, 21.674], [1.29, 6.234, 18.369], [7.212, 2.95, 23.434], [2.996, 9.883, 19.775], [-0.478, 2.961, 23.493], [4.159, 9.937, 17.918], [1.655, 8.204, 19.331], [4.833, 6.398, 14.633], [1.434, 7.138, 16.438], [-0.48, 9.963, 23.494], [5.919, 4.701, 23.061], [7.089, 7.973, 19.371], [8.126, 9.911, 19.795], [1.828, 1.013, 12.892], [5.26, 8.451, 18.815], [6.215, 3.238, 18.822], [7.167, 4.699, 21.476], [7.211, 9.947, 23.439], [4.446, 4.706, 21.671], [0.669, 8.212, 23.065], [-0.803, 1.209, 21.677], [1.768, 1.243, 19.35], [1.917, 8.218, 21.478], [3.089, 2.832, 19.815], [6.146, 6.099, 18.915], [7.167, 1.198, 21.481], [4.446, 8.21, 21.673], [8.46, 2.964, 19.926], [4.433, 2.718, 17.974], [-0.806, 8.211, 21.678], [3.331, 2.957, 21.96], [5.918, 8.202, 23.064], [2.991, 1.131, 17.744], [9.31, 3.506, 15.344], [0.667, 1.211, 23.068], [7.216, 6.446, 23.434], [8.582, 2.956, 21.962], [0.655, 2.609, 18.433], [4.77, 2.955, 23.488], [1.963, 9.963, 23.438], [4.877, 9.508, 16.154], [4.789, 2.744, 16.102], [7.613, 4.712, 19.255], [6.676, 8.751, 15.868], [9.495, 9.847, 18.067], [-0.165, 0.354, 16.498], [5.461, 0.842, 18.58], [7.198, 1.428, 19.376], [1.918, 4.709, 21.475], [1.968, 6.461, 23.429], [1.965, 2.964, 23.437], [8.584, 6.455, 21.962], [5.676, 4.658, 14.196], [2.907, 8.208, 17.734], [3.192, 6.584, 19.866], [8.58, 9.958, 21.965], [5.916, 1.201, 23.065], [8.427, 1.193, 17.866], [4.774, 6.455, 23.485], [3.335, 6.458, 21.956], [8.47, 6.507, 19.859], [-0.804, 4.706, 21.677], [8.849, 4.547, 17.628], [0.458, 10.117, 19.449], [0.672, 4.709, 23.063], [3.33, 9.959, 21.964], [4.769, 9.954, 23.492], [1.917, 1.215, 21.482], [2.568, 9.317, 13.487], [8.868, 8.326, 14.979], [0.24, 8.317, 17.722], [4.021, 10.4, 12.791], [8.138, 7.007, 14.146], [-0.011, 1.732, 12.369], [5.148, 2.943, 14.432], [1.566, 8.764, 15.226], [7.838, 4.036, 13.843], [0.605, 9.164, 12.943], [9.837, 2.269, 16.99], [8.014, 5.659, 15.314], [3.247, 6.314, 15.92], [6.456, 7.595, 14.124], [9.099, 8.078, 11.84], [2.158, 4.769, 19.339], [7.834, 8.626, 17.581], [8.608, 2.928, 12.28], [-0.257, 9.703, 14.786], [3.748, 4.652, 18.073]]}, "run_times": ["melt and quench of 2 cells with the learned potential PET-MAD, 64 runs (164 atoms): 2,057 to 5,938 s each on 4 vCPUs (AMD EPYC, Intel Xeon).", "r²SCAN relaxation, 128 runs (164 atoms): 103 to 852 s each on 16 vCPUs (AMD EPYC, Intel Xeon).", "HSE06 single point, 4 runs (164 atoms): 403 to 654 s each on 16 vCPUs (AMD EPYC)."]}